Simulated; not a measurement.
{"formula": "Ba2Cd2As3", "space_group": "C2/m", "property": "band gap under pressure", "method": {"name": "r²SCAN+rVV10, from cells of slightly less and more volume with the shape and atoms relaxed, at 0 K", "program": "dft", "known_error": "In our tests of r²SCAN on nine mostly stiff crystals without moments, the gap's dE/d ln V was on average 1.0 eV from the measured one and its dE/dP 7 meV per GPa, though a soft crystal's error per GPa can be many times that."}, "caution": "Some of these results are doubtful; see the notes after them.", "values": {"gap_slope_with_pressure_meV_per_GPa": 19.8, "gap_slope_with_log_volume_eV": -0.95, "least_direct_gap_slope_with_log_volume_eV": -1.0, "hydrostatic_bulk_modulus_GPa": 48.0}, "structure": {"cell": {"a": 17.216, "b": 4.56, "c": 12.747, "beta": 126.73}, "sites": [["Ba", "4i", 0.1077, 0, 0.4521], ["Ba", "4i", 0.2314, 0, 0.8318], ["Cd", "4i", 0.0893, 0, 0.1512], ["Cd", "4i", 0.4584, 0, 0.1855], ["As", "4i", 0.1156, 0, 0.9607], ["As", "4i", 0.3482, 0, 0.7005], ["As", "4i", 0.4278, 0, 0.383]], "relaxed_in": "r²SCAN+rVV10", "starting_structure": "a measured one from the Crystallography Open Database"}, "ground_state": {"method": "r²SCAN+rVV10", "program": "dft", "energy_above_hull_meV_per_atom": 0, "band_gap_eV": 0.33, "magnetic_order": "none"}, "notes_on_the_results": {"notes": ["With 1% less and more volume (steps of 0.01 in ln V), and the shape and atoms relaxed, the pressure changes by +0.49 and −0.47 GPa, which is a bulk modulus of 48.0 GPa. Each 1% of volume changes a by 0.35%, b by 0.29% and c by 0.32%, and the angles too.", "The r²SCAN+rVV10 gap changes by +9 meV when squeezed and by −10 meV when stretched, so dE/d ln V is −0.95 eV and dE/dP is 19.8 meV per GPa.", "The least direct gap changes by +10 meV when squeezed and by −10 meV when stretched, so its dE/d ln V is −1.00 eV and its dE/dP is 20.9 meV per GPa.", "A slope of under 1 eV in the volume is within the method's error, so even its sign is unsure.", "The remaining notes are on the crystal's structure and ground state.", "In r²SCAN+rVV10, a gap as narrow as this crystal's is often half the real one, or less."]}, "run_times": {"this_property": ["r²SCAN+rVV10 relaxation in a fixed cell, 7 runs (14 atoms, 108 k-points): from 14 s (1 step) to 36 s (5 steps) on 16 vCPUs (AMD EPYC), summing to 2.8 min.", "r²SCAN+rVV10 single point with band energies, 3 runs (14 atoms, 81 k-points): from 11 s (bands at 42 k-points) to 16 s (bands at 40 k-points) on 16 vCPUs (AMD EPYC), summing to 42 s.", "Together these used 55 vCPU-minutes."]}}